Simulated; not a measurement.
{"formula": "LiH2PO4", "space_group": "Pna2_1", "property": "Bader charges", "method": {"name": "r²SCAN, with Bader's analysis of the density", "program": "our DFT code", "known_error": "In our tests on over 100 crystals, our DFT code's and VASP's mean charges of an element differed by 0.01 e in the median, and by about 0.3 e at most, in perchlorates, where our DFT code's match a calculation with all the electrons."}, "notes": ["Sites are numbered by element in the order of the structure's list, and are given only where an element's atoms differ by 0.05 e or more.", "A Bader charge is not an oxidation state: in a salt it's usually smaller, and in an alloy it also counts how the atoms share the space.", "Our own script averages the atoms' charges, and gives any maximum of the density on a bond between two like atoms of a non-metal or metalloid to those atoms.", "The remaining notes are on the crystal's structure and ground state.", "The gap in r²SCAN is typically 20 to 30% too narrow, by our tests."], "structure": {"cell": {"a": 6.249, "b": 7.606, "c": 6.862}, "sites": [["Li", "4a", 0.0128, 0.2299, 0], ["H", "4a", -0.0217, 0.1055, 0.5627], ["H", "4a", 0.0452, 0.6415, 0.8859], ["P", "4a", 0.2022, 0.571, 0.1732], ["O", "4a", 0.0667, 0.4087, 0.1936], ["O", "4a", 0.0695, 0.004, 0.5994], ["O", "4a", 0.1154, 0.6951, 0.0057], ["O", "4a", 0.2293, 0.6854, 0.3495]], "relaxed_in": "r²SCAN", "starting_structure": "a measured one from the Crystallography Open Database"}, "values": {"mean_charges_e": {"Li": 0.91, "H": 0.67, "P": 3.88, "O": -1.53}, "charges_of_unlike_sites_e": {"O1": -1.57, "O2": -1.48, "O3": -1.48, "O4": -1.6}, "mean_basin_volumes_Å3": {"Li": 3.1, "H": 1.4, "P": 2.9, "O": 17.9}}, "ground_state": {"method": "r²SCAN", "program": "our DFT code", "energy_above_hull_meV_per_atom": 0, "magnetic_order": "none"}, "run_times": {"this_property": ["Our DFT code, r²SCAN single point with Bader charges (32 atoms, 120 k-points): 21 s on 16 vCPUs (AMD EPYC)."]}}